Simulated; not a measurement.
{"formula": "Sr2NiIr3Ge4", "space_group": "P-4m2", "property": "relaxed structure and formation energy", "method": {"name": "r²SCAN", "program": "dft", "known_error": "On magnetic metals in our tests, it missed measured formation enthalpies by 0.08 eV per atom and volumes by 2% on average. Its competing phases and elements may have used any of our builds. Put on one zero, their energies agreed within 0.13 meV per atom in nine of ten, but about one magnetic run in fifty ended in another state."}, "notes": ["A learned potential took the relaxation's first steps, and DFT finished it. No distortion of lower symmetry was looked for, except any that an order of spins or orbitals brings, so the crystal may be unstable against one.", "The values with spin–orbit coupling rest on a further run, with no atom moved and the spins started along c. All the others leave it out.", "The hull is built from a list of measured and predicted phases of these elements, in the same method. Most of those were relaxed by a learned potential and then loosely by DFT, which in a few left the potential's cell as it was.", "In our tests the cohesive energies of 22 transition metals missed by 0.4 eV per atom on average, and a compound carries its elements' errors in proportion.", "The states at the Fermi level are averaged over about 0.1 eV.", "A label such as Ir1 counts that element's sites, in the structure's order.", "The formation energy is relative to fcc Sr (ferromagnetic in r²SCAN, unlike the real metal; the moments lower that metal by about 8 meV per Sr atom), ferromagnetic fcc Ni, fcc Ir and diamond Ge.", "Our list of phases has no other structure of this formula, so none was compared."], "caution": "Some of these results are doubtful; see the notes after them.", "values": {"formation_energy_eV_per_atom": -0.586, "energy_above_hull_meV_per_atom": 86, "cohesive_energy_eV_per_atom": 5.1, "band_gap_eV": 0.0, "states_at_fermi_level_per_eV_per_atom": 0.56, "unenhanced_sommerfeld_coefficient_mJ_per_K2_per_mol_of_atoms": 1.32, "density_g_per_cm3": 9.83, "volume_Å3_per_atom": 18.6, "magnetic_order": "ferromagnetic", "kind_of_order_is_decided_in_this_method": false, "net_moment_μB_per_formula_unit": 0.53, "formation_energy_with_spin_orbit_eV_per_atom": -0.577, "band_gap_with_spin_orbit_eV": 0.0, "dimensions_of_bonding": 3, "is_polar": false, "nearest_neighbours_Å": {"Ir–Ge": 2.48, "Ni–Ge": 2.48, "Sr–Ir": 3.28}, "neighbours": {"Sr": "6 Ir (4 at 3.28 and 2 at 3.31 Å), 8 Ge (4 at 3.29 and 4 at 3.32 Å) and 2 Ni at 3.31 Å [1 more Ge at 3.76 Å]", "Ni": "4 Ge at 2.48 Å, 4 Ir at 3.03 Å and 4 Sr at 3.31 Å", "Ir1": "4 Ge at 2.48 Å, 4 Ni at 3.03 Å and 4 Sr at 3.31 Å", "Ir2": "5 Ge (4 at 2.50 and 1 at 2.53 Å) and 4 Sr at 3.28 Å", "Ge1 and Ge2": "4 Ir at 2.50 Å, 4 Ge at 3.03 Å and 4 Sr at 3.32 Å", "Ge3": "2 Ni at 2.48 Å, 3 Ir (2 at 2.48 and 1 at 2.53 Å) and 4 Sr at 3.29 Å [1 more Sr at 3.76 Å]"}, "shortest_distances_of_other_pairs_Å": {"Ir–Ir": 3.98}, "lowest_mixture_of_other_formulas": [{"formula": "SrIr2Ge2", "space_group": "I4/mmm", "share_of_atoms": 0.75, "formation_energy_eV_per_atom": -0.721, "structure_is_from": "the Materials Project"}, {"formula": "SrNi2Ge2", "space_group": "I4/mmm", "share_of_atoms": 0.25, "formation_energy_eV_per_atom": -0.521, "structure_is_from": "the Materials Project"}], "energy_above_that_mixture_meV_per_atom": 86}, "structure": {"cell": {"a": 4.287, "c": 10.122}, "sites": [["Sr", "2g", 0, 0.5, 0.2492], ["Ni", "1a", 0, 0, 0], ["Ir", "1b", 0.5, 0.5, 0], ["Ir", "2g", 0, 0.5, 0.6273], ["Ge", "1c", 0.5, 0.5, 0.5], ["Ge", "1d", 0, 0, 0.5], ["Ge", "2g", 0, 0.5, 0.8776]], "relaxed_in": "r²SCAN", "before_relaxation": {"source": "a calculated one from the Alexandria database", "space_group": "P-4m2", "cell": {"a": 4.354, "c": 10.085}, "sites": [["Sr", "2g", 0, 0.5, 0.249], ["Ni", "1a", 0, 0, 0], ["Ir", "1b", 0.5, 0.5, 0], ["Ir", "2g", 0, 0.5, 0.6264], ["Ge", "1c", 0.5, 0.5, 0.5], ["Ge", "1d", 0, 0, 0.5], ["Ge", "2g", 0, 0.5, 0.8792]]}}, "notes_on_the_results": {"notes": ["The magnetic order is undecided, since the lowest states are too close to rank with confidence. DFT often gives a metal weak moments that the real one lacks, so this one's may not be real.", "Its states at the Fermi level have no value with spin–orbit coupling, since the ground state and the further runs with it and without it don't all have the same net moment, which may or may not be the coupling's doing."]}, "run_times": {"relaxation_and_ground_state": ["The learned potential PET-OMat, first guess at the structure, which DFT may not use (10 atoms): 10 s on 4 vCPUs (AMD EPYC).", "r²SCAN single point, 6 runs (10 atoms): from 18 s (192 k-points, light settings) to 33 s (256 k-points, spin-polarised, light settings) on 4 vCPUs (AMD EPYC), summing to 2.7 min.", "r²SCAN single point, 9 runs (spin-polarised): from 16 s (10 atoms, 486 k-points) to 83 s (40 atoms, 50 k-points, light settings) on 16 vCPUs (AMD EPYC), summing to 5.1 min.", "r²SCAN relaxation (10 atoms, 196 k-points, spin-polarised, 5 steps): 22 s on 16 vCPUs (AMD EPYC).", "r²SCAN single point with band energies (10 atoms, 486 k-points, bands at 126 k-points, spin-polarised): 39 s on 16 vCPUs (AMD EPYC).", "r²SCAN single point with density of states, 2 runs (10 atoms, 147 k-points, 1,176-point k-mesh for the density of states, spin-polarised): 26 to 30 s each on 16 vCPUs (AMD EPYC).", "r²SCAN+SOC single point with density of states (10 atoms, 147 k-points, 1,176-point k-mesh for the density of states): 71 s on 16 vCPUs (AMD EPYC).", "Together these used 2.4 vCPU-hours."]}}